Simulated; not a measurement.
{"series": "Core levels after adsorption of RuCpEt(CO)2 on hydroxylated crystalline oxides", "what_changes": "the oxide", "about": "These values are gathered from the members' own records, and the series may have further members that aren't given here. A pair of members is compared in the methods that have both. The methods disagree on it if two put it in opposite orders, each by more than any stated margin, and it's otherwise too close to tell if one is within that margin. Signs are counted likewise. A percentage is null where the mean size is within the margin. Agreement between methods doesn't show that they're right.", "quantities": [{"quantity": "Ru 3d5/2 binding energy from the clean face's vacuum level, in eV", "methods_and_checks": ["Plane-wave PAW DFT in VASP 6.6.1, as the difference of total energies with and without a core hole, corrected on a surface for the hole's periodic images. Each functional takes the same structure, which r²SCAN+rVV10 in our DFT code relaxed, mostly from a learned potential's proposal. Each element's binding energies are tied to one measured line, so the functionals' agreement on their size shows little, and it's their changes between members that test them. The runs have a frozen core, and on our test molecules r²SCAN's 2p shifts of Al, Si, P and S were on average 6 to 7% larger than all-electron PySCF's, by up to 0.6 eV, and some metals' were off by as large a share or more. A small shift whose initial- and final-state parts nearly cancel can be off by a larger one. A member with unlike atoms of an element gives the sort that its note names. Unless the quantity names an element, that atom can be of another element from one member to the next, as the one that binds comes first. Outside metals each face has its own zero, its vacuum level, so a change of binding energy between faces includes that of their potentials, and spectra wouldn't show it as it stands. Members can differ in their site and coverage, and their own records have the known errors."], "members": [{"member": "α-cristobalite SiO₂(101) with 4.9 single silanols per nm²", "note": "3d5/2 of Ru in RuCpEt(CO)2 (which has no bond to the surface), bonded to 8 C; its sort is unchecked against measurements", "r²SCAN": 287.55, "HSE06": 287.46, "PBEsol": 287.34}, {"member": "hydroxylated monoclinic ZrO₂(-111), with 4.5 bridging OH per nm²", "note": "3d5/2 of Ru in RuCpEt(CO)2, bonded to 8 C; its sort is unchecked against measurements", "r²SCAN": 287.09, "HSE06": 287.0, "PBEsol": 286.83}, {"member": "hydroxylated monoclinic HfO₂(-111), with 2.3 terminal OH and 2.3 bridging OH per nm²", "note": "3d5/2 of Ru in RuCpEt(CO)2, bonded to 8 C; its sort is unchecked against measurements", "r²SCAN": 287.28, "HSE06": 287.22, "PBEsol": 287.01}], "agreement": {"margin": 0.1, "all methods": {"on_each_member's_sign": {"agree": 3, "disagree": 0}, "on_each_pair's_order": {"agree": 3, "disagree": 0}}, "HSE06 against r²SCAN": {"on_each_member's_sign": {"agree": 3, "disagree": 0}, "on_each_pair's_order": {"agree": 3, "disagree": 0}, "mean_difference": -0.08, "mean_absolute_difference_as_percent_of_the_mean_size": 0.0, "mean_absolute_difference_in_changes_between_members_as_percent_of_their_mean_size": 6.5}, "PBEsol against r²SCAN": {"on_each_member's_sign": {"agree": 3, "disagree": 0}, "on_each_pair's_order": {"agree": 3, "disagree": 0}, "mean_difference": -0.247, "mean_absolute_difference_as_percent_of_the_mean_size": 0.1, "mean_absolute_difference_in_changes_between_members_as_percent_of_their_mean_size": 13.0}}}, {"quantity": "shift from free RuCpEt(CO)2's Ru bonded to 8 C, in eV", "methods_and_checks": ["Plane-wave PAW DFT in VASP 6.6.1, as the difference of total energies with and without a core hole, corrected on a surface for the hole's periodic images. Each functional takes the same structure, which r²SCAN+rVV10 in our DFT code relaxed, mostly from a learned potential's proposal. Each element's binding energies are tied to one measured line, so the functionals' agreement on their size shows little, and it's their changes between members that test them. The runs have a frozen core, and on our test molecules r²SCAN's 2p shifts of Al, Si, P and S were on average 6 to 7% larger than all-electron PySCF's, by up to 0.6 eV, and some metals' were off by as large a share or more. A small shift whose initial- and final-state parts nearly cancel can be off by a larger one. A member with unlike atoms of an element gives the sort that its note names. Unless the quantity names an element, that atom can be of another element from one member to the next, as the one that binds comes first. Outside metals each face has its own zero, its vacuum level, so a change of binding energy between faces includes that of their potentials, and spectra wouldn't show it as it stands. Members can differ in their site and coverage, and their own records have the known errors."], "members": [{"member": "α-cristobalite SiO₂(101) with 4.9 single silanols per nm²", "note": "3d5/2 of Ru in RuCpEt(CO)2 (which has no bond to the surface), bonded to 8 C; counted from free RuCpEt(CO)2's Ru bonded to 8 C; its sort is unchecked against measurements", "r²SCAN": 0.27, "HSE06": 0.27, "PBEsol": 0.26}, {"member": "hydroxylated monoclinic ZrO₂(-111), with 4.5 bridging OH per nm²", "note": "3d5/2 of Ru in RuCpEt(CO)2, bonded to 8 C; counted from free RuCpEt(CO)2's Ru bonded to 8 C; its sort is unchecked against measurements", "r²SCAN": -0.18, "HSE06": -0.19, "PBEsol": -0.25}, {"member": "hydroxylated monoclinic HfO₂(-111), with 2.3 terminal OH and 2.3 bridging OH per nm²", "note": "3d5/2 of Ru in RuCpEt(CO)2, bonded to 8 C; counted from free RuCpEt(CO)2's Ru bonded to 8 C; its sort is unchecked against measurements", "r²SCAN": 0.01, "HSE06": 0.02, "PBEsol": -0.07}], "agreement": {"margin": 0.1, "all methods": {"on_each_member's_sign": {"agree": 2, "disagree": 0, "too_close_to_tell": 1}, "on_each_pair's_order": {"agree": 3, "disagree": 0}}, "HSE06 against r²SCAN": {"on_each_member's_sign": {"agree": 2, "disagree": 0, "too_close_to_tell": 1}, "on_each_pair's_order": {"agree": 3, "disagree": 0}, "mean_difference": 0.0, "mean_absolute_difference_as_percent_of_the_mean_size": 4.3, "mean_absolute_difference_in_changes_between_members_as_percent_of_their_mean_size": 4.4}, "PBEsol against r²SCAN": {"on_each_member's_sign": {"agree": 2, "disagree": 0, "too_close_to_tell": 1}, "on_each_pair's_order": {"agree": 3, "disagree": 0}, "mean_difference": -0.0533, "mean_absolute_difference_as_percent_of_the_mean_size": 34.8, "mean_absolute_difference_in_changes_between_members_as_percent_of_their_mean_size": 15.6}}}, {"quantity": "O 1s binding energy from the clean face's vacuum level, in eV", "methods_and_checks": ["Plane-wave PAW DFT in VASP 6.6.1, as the difference of total energies with and without a core hole, corrected on a surface for the hole's periodic images. Each functional takes the same structure, which r²SCAN+rVV10 in our DFT code relaxed, mostly from a learned potential's proposal. Each element's binding energies are tied to one measured line, so the functionals' agreement on their size shows little, and it's their changes between members that test them. The runs have a frozen core, and on our test molecules r²SCAN's 2p shifts of Al, Si, P and S were on average 6 to 7% larger than all-electron PySCF's, by up to 0.6 eV, and some metals' were off by as large a share or more. A small shift whose initial- and final-state parts nearly cancel can be off by a larger one. A member with unlike atoms of an element gives the sort that its note names. Unless the quantity names an element, that atom can be of another element from one member to the next, as the one that binds comes first. Outside metals each face has its own zero, its vacuum level, so a change of binding energy between faces includes that of their potentials, and spectra wouldn't show it as it stands. Members can differ in their site and coverage, and their own records have the known errors."], "members": [{"member": "α-cristobalite SiO₂(101) with 4.9 single silanols per nm²", "note": "1s of O in RuCpEt(CO)2 (which has no bond to the surface), bonded to C; its sort is unchecked against measurements", "r²SCAN": 539.07, "HSE06": 539.12, "PBEsol": 539.06}, {"member": "hydroxylated monoclinic ZrO₂(-111), with 4.5 bridging OH per nm²", "note": "1s of O in RuCpEt(CO)2, bonded to C, and to Zr of the surface; its sort is unchecked against measurements", "r²SCAN": 538.55, "HSE06": 538.58, "PBEsol": 538.52}, {"member": "hydroxylated monoclinic HfO₂(-111), with 2.3 terminal OH and 2.3 bridging OH per nm²", "note": "1s of O in RuCpEt(CO)2, bonded to C, and to Hf of the surface; its sort is unchecked against measurements", "r²SCAN": 538.72, "HSE06": 538.77, "PBEsol": 538.67}], "agreement": {"margin": 0.1, "all methods": {"on_each_member's_sign": {"agree": 3, "disagree": 0}, "on_each_pair's_order": {"agree": 3, "disagree": 0}}, "HSE06 against r²SCAN": {"on_each_member's_sign": {"agree": 3, "disagree": 0}, "on_each_pair's_order": {"agree": 3, "disagree": 0}, "mean_difference": 0.0433, "mean_absolute_difference_as_percent_of_the_mean_size": 0.0, "mean_absolute_difference_in_changes_between_members_as_percent_of_their_mean_size": 3.8}, "PBEsol against r²SCAN": {"on_each_member's_sign": {"agree": 3, "disagree": 0}, "on_each_pair's_order": {"agree": 3, "disagree": 0}, "mean_difference": -0.03, "mean_absolute_difference_as_percent_of_the_mean_size": 0.0, "mean_absolute_difference_in_changes_between_members_as_percent_of_their_mean_size": 7.7}}}, {"quantity": "shift from free RuCpEt(CO)2's O bonded to C, in eV", "methods_and_checks": ["Plane-wave PAW DFT in VASP 6.6.1, as the difference of total energies with and without a core hole, corrected on a surface for the hole's periodic images. Each functional takes the same structure, which r²SCAN+rVV10 in our DFT code relaxed, mostly from a learned potential's proposal. Each element's binding energies are tied to one measured line, so the functionals' agreement on their size shows little, and it's their changes between members that test them. The runs have a frozen core, and on our test molecules r²SCAN's 2p shifts of Al, Si, P and S were on average 6 to 7% larger than all-electron PySCF's, by up to 0.6 eV, and some metals' were off by as large a share or more. A small shift whose initial- and final-state parts nearly cancel can be off by a larger one. A member with unlike atoms of an element gives the sort that its note names. Unless the quantity names an element, that atom can be of another element from one member to the next, as the one that binds comes first. Outside metals each face has its own zero, its vacuum level, so a change of binding energy between faces includes that of their potentials, and spectra wouldn't show it as it stands. Members can differ in their site and coverage, and their own records have the known errors."], "members": [{"member": "α-cristobalite SiO₂(101) with 4.9 single silanols per nm²", "note": "1s of O in RuCpEt(CO)2 (which has no bond to the surface), bonded to C; counted from free RuCpEt(CO)2's O bonded to C; its sort is unchecked against measurements", "r²SCAN": 0.28, "HSE06": 0.26, "PBEsol": 0.25}, {"member": "hydroxylated monoclinic ZrO₂(-111), with 4.5 bridging OH per nm²", "note": "1s of O in RuCpEt(CO)2, bonded to C, and to Zr of the surface; counted from free RuCpEt(CO)2's O bonded to C; its sort is unchecked against measurements", "r²SCAN": -0.25, "HSE06": -0.29, "PBEsol": -0.3}, {"member": "hydroxylated monoclinic HfO₂(-111), with 2.3 terminal OH and 2.3 bridging OH per nm²", "note": "1s of O in RuCpEt(CO)2, bonded to C, and to Hf of the surface; counted from free RuCpEt(CO)2's O bonded to C; its sort is unchecked against measurements", "r²SCAN": -0.08, "HSE06": -0.1, "PBEsol": -0.15}], "agreement": {"margin": 0.1, "all methods": {"on_each_member's_sign": {"agree": 2, "disagree": 0, "too_close_to_tell": 1}, "on_each_pair's_order": {"agree": 3, "disagree": 0}}, "HSE06 against r²SCAN": {"on_each_member's_sign": {"agree": 2, "disagree": 0, "too_close_to_tell": 1}, "on_each_pair's_order": {"agree": 3, "disagree": 0}, "mean_difference": -0.0267, "mean_absolute_difference_as_percent_of_the_mean_size": 13.1, "mean_absolute_difference_in_changes_between_members_as_percent_of_their_mean_size": 3.8}, "PBEsol against r²SCAN": {"on_each_member's_sign": {"agree": 2, "disagree": 0, "too_close_to_tell": 1}, "on_each_pair's_order": {"agree": 3, "disagree": 0}, "mean_difference": -0.05, "mean_absolute_difference_as_percent_of_the_mean_size": 24.6, "mean_absolute_difference_in_changes_between_members_as_percent_of_their_mean_size": 7.5}}}, {"quantity": "C 1s binding energy from the clean face's vacuum level, in eV", "methods_and_checks": ["Plane-wave PAW DFT in VASP 6.6.1, as the difference of total energies with and without a core hole, corrected on a surface for the hole's periodic images. Each functional takes the same structure, which r²SCAN+rVV10 in our DFT code relaxed, mostly from a learned potential's proposal. Each element's binding energies are tied to one measured line, so the functionals' agreement on their size shows little, and it's their changes between members that test them. The runs have a frozen core, and on our test molecules r²SCAN's 2p shifts of Al, Si, P and S were on average 6 to 7% larger than all-electron PySCF's, by up to 0.6 eV, and some metals' were off by as large a share or more. A small shift whose initial- and final-state parts nearly cancel can be off by a larger one. A member with unlike atoms of an element gives the sort that its note names. Unless the quantity names an element, that atom can be of another element from one member to the next, as the one that binds comes first. Outside metals each face has its own zero, its vacuum level, so a change of binding energy between faces includes that of their potentials, and spectra wouldn't show it as it stands. Members can differ in their site and coverage, and their own records have the known errors."], "members": [{"member": "α-cristobalite SiO₂(101) with 4.9 single silanols per nm²", "note": "1s of C in RuCpEt(CO)2 (which has no bond to the surface), bonded to H, 2 C and Ru; its sort is unchecked against measurements", "r²SCAN": 290.73, "HSE06": 290.77, "PBEsol": 290.83}, {"member": "hydroxylated monoclinic ZrO₂(-111), with 4.5 bridging OH per nm²", "note": "1s of C in RuCpEt(CO)2, bonded to O and Ru; its sort is unchecked against measurements", "r²SCAN": 292.41, "HSE06": 292.84, "PBEsol": 292.34}, {"member": "hydroxylated monoclinic HfO₂(-111), with 2.3 terminal OH and 2.3 bridging OH per nm²", "note": "1s of C in RuCpEt(CO)2, bonded to 2 H, C and Ru; its sort is unchecked against measurements", "r²SCAN": 289.17, "HSE06": 289.18, "PBEsol": 289.26}]}, {"quantity": "shift from free RuCpEt(CO)2's C bonded to H, 2 C and Ru, in eV", "methods_and_checks": ["Plane-wave PAW DFT in VASP 6.6.1, as the difference of total energies with and without a core hole, corrected on a surface for the hole's periodic images. Each functional takes the same structure, which r²SCAN+rVV10 in our DFT code relaxed, mostly from a learned potential's proposal. Each element's binding energies are tied to one measured line, so the functionals' agreement on their size shows little, and it's their changes between members that test them. The runs have a frozen core, and on our test molecules r²SCAN's 2p shifts of Al, Si, P and S were on average 6 to 7% larger than all-electron PySCF's, by up to 0.6 eV, and some metals' were off by as large a share or more. A small shift whose initial- and final-state parts nearly cancel can be off by a larger one. A member with unlike atoms of an element gives the sort that its note names. Unless the quantity names an element, that atom can be of another element from one member to the next, as the one that binds comes first. Outside metals each face has its own zero, its vacuum level, so a change of binding energy between faces includes that of their potentials, and spectra wouldn't show it as it stands. Members can differ in their site and coverage, and their own records have the known errors."], "members": [{"member": "α-cristobalite SiO₂(101) with 4.9 single silanols per nm²", "note": "1s of C in RuCpEt(CO)2 (which has no bond to the surface), bonded to H, 2 C and Ru; counted from free RuCpEt(CO)2's C bonded to H, 2 C and Ru (the one at 290.69 eV in r²SCAN, 1.42, 1.43 and 2.29 Å from its heavy neighbours); its sort is unchecked against measurements. Of its like atoms that share a line, only the one with the hole gives the shift. They differ in the gas, so a step to another member can include a change of atom.", "r²SCAN": 0.05, "HSE06": 0.02, "PBEsol": 0.04}, {"member": "hydroxylated monoclinic ZrO₂(-111), with 4.5 bridging OH per nm²", "note": "1s of C in RuCpEt(CO)2, bonded to H, 2 C and Ru; counted from free RuCpEt(CO)2's C bonded to H, 2 C and Ru; its sort is unchecked against measurements", "r²SCAN": -0.38, "HSE06": -0.41, "PBEsol": -0.42}, {"member": "hydroxylated monoclinic HfO₂(-111), with 2.3 terminal OH and 2.3 bridging OH per nm²", "note": "1s of C in RuCpEt(CO)2, bonded to H, 2 C and Ru; counted from free RuCpEt(CO)2's C bonded to H, 2 C and Ru (the one at 290.69 eV in r²SCAN, 1.42, 1.43 and 2.29 Å from its heavy neighbours); its sort is unchecked against measurements. Of its like atoms that share a line, only the one with the hole gives the shift. They differ in the gas, so a step to another member can include a change of atom.", "r²SCAN": -0.21, "HSE06": -0.22, "PBEsol": -0.26}], "agreement": {"margin": 0.1, "all methods": {"on_each_member's_sign": {"agree": 2, "disagree": 0, "too_close_to_tell": 1}, "on_each_pair's_order": {"agree": 3, "disagree": 0}}, "HSE06 against r²SCAN": {"on_each_member's_sign": {"agree": 2, "disagree": 0, "too_close_to_tell": 1}, "on_each_pair's_order": {"agree": 3, "disagree": 0}, "mean_difference": -0.0233, "mean_absolute_difference_as_percent_of_the_mean_size": 10.9, "mean_absolute_difference_in_changes_between_members_as_percent_of_their_mean_size": 4.7}, "PBEsol against r²SCAN": {"on_each_member's_sign": {"agree": 2, "disagree": 0, "too_close_to_tell": 1}, "on_each_pair's_order": {"agree": 3, "disagree": 0}, "mean_difference": -0.0333, "mean_absolute_difference_as_percent_of_the_mean_size": 15.6, "mean_absolute_difference_in_changes_between_members_as_percent_of_their_mean_size": 9.3}}}, {"quantity": "shift from free RuCpEt(CO)2's C bonded to O and Ru, in eV", "methods_and_checks": ["Plane-wave PAW DFT in VASP 6.6.1, as the difference of total energies with and without a core hole, corrected on a surface for the hole's periodic images. Each functional takes the same structure, which r²SCAN+rVV10 in our DFT code relaxed, mostly from a learned potential's proposal. Each element's binding energies are tied to one measured line, so the functionals' agreement on their size shows little, and it's their changes between members that test them. The runs have a frozen core, and on our test molecules r²SCAN's 2p shifts of Al, Si, P and S were on average 6 to 7% larger than all-electron PySCF's, by up to 0.6 eV, and some metals' were off by as large a share or more. A small shift whose initial- and final-state parts nearly cancel can be off by a larger one. A member with unlike atoms of an element gives the sort that its note names. Unless the quantity names an element, that atom can be of another element from one member to the next, as the one that binds comes first. Outside metals each face has its own zero, its vacuum level, so a change of binding energy between faces includes that of their potentials, and spectra wouldn't show it as it stands. Members can differ in their site and coverage, and their own records have the known errors."], "members": [{"member": "α-cristobalite SiO₂(101) with 4.9 single silanols per nm²", "note": "1s of C in RuCpEt(CO)2 (which has no bond to the surface), bonded to O and Ru; counted from free RuCpEt(CO)2's C bonded to O and Ru; its sort is unchecked against measurements", "r²SCAN": 0.26, "HSE06": 0.24, "PBEsol": 0.24}, {"member": "hydroxylated monoclinic ZrO₂(-111), with 4.5 bridging OH per nm²", "note": "1s of C in RuCpEt(CO)2, bonded to O and Ru; counted from free RuCpEt(CO)2's C bonded to O and Ru; its sort is unchecked against measurements", "r²SCAN": -0.28, "HSE06": -0.28, "PBEsol": -0.34}, {"member": "hydroxylated monoclinic HfO₂(-111), with 2.3 terminal OH and 2.3 bridging OH per nm²", "note": "1s of C in RuCpEt(CO)2, bonded to O and Ru; counted from free RuCpEt(CO)2's C bonded to O and Ru; its sort is unchecked against measurements", "r²SCAN": -0.01, "HSE06": 0.0, "PBEsol": -0.09}], "agreement": {"margin": 0.1, "all methods": {"on_each_member's_sign": {"agree": 2, "disagree": 0, "too_close_to_tell": 1}, "on_each_pair's_order": {"agree": 3, "disagree": 0}}, "HSE06 against r²SCAN": {"on_each_member's_sign": {"agree": 2, "disagree": 0, "too_close_to_tell": 1}, "on_each_pair's_order": {"agree": 3, "disagree": 0}, "mean_difference": -0.00333, "mean_absolute_difference_as_percent_of_the_mean_size": 5.5, "mean_absolute_difference_in_changes_between_members_as_percent_of_their_mean_size": 5.6}, "PBEsol against r²SCAN": {"on_each_member's_sign": {"agree": 2, "disagree": 0, "too_close_to_tell": 1}, "on_each_pair's_order": {"agree": 3, "disagree": 0}, "mean_difference": -0.0533, "mean_absolute_difference_as_percent_of_the_mean_size": 29.1, "mean_absolute_difference_in_changes_between_members_as_percent_of_their_mean_size": 11.1}}}, {"quantity": "shift from free RuCpEt(CO)2's C bonded to 2 H, C and Ru, in eV", "methods_and_checks": ["Plane-wave PAW DFT in VASP 6.6.1, as the difference of total energies with and without a core hole, corrected on a surface for the hole's periodic images. Each functional takes the same structure, which r²SCAN+rVV10 in our DFT code relaxed, mostly from a learned potential's proposal. Each element's binding energies are tied to one measured line, so the functionals' agreement on their size shows little, and it's their changes between members that test them. The runs have a frozen core, and on our test molecules r²SCAN's 2p shifts of Al, Si, P and S were on average 6 to 7% larger than all-electron PySCF's, by up to 0.6 eV, and some metals' were off by as large a share or more. A small shift whose initial- and final-state parts nearly cancel can be off by a larger one. A member with unlike atoms of an element gives the sort that its note names. Unless the quantity names an element, that atom can be of another element from one member to the next, as the one that binds comes first. Outside metals each face has its own zero, its vacuum level, so a change of binding energy between faces includes that of their potentials, and spectra wouldn't show it as it stands. Members can differ in their site and coverage, and their own records have the known errors."], "members": [{"member": "α-cristobalite SiO₂(101) with 4.9 single silanols per nm²", "note": "1s of C in RuCpEt(CO)2 (which has no bond to the surface), bonded to 2 H, C and Ru; counted from free RuCpEt(CO)2's C bonded to 2 H, C and Ru; its sort is unchecked against measurements", "r²SCAN": 0.24, "HSE06": 0.24, "PBEsol": 0.21}, {"member": "hydroxylated monoclinic ZrO₂(-111), with 4.5 bridging OH per nm²", "note": "1s of C in RuCpEt(CO)2, bonded to 2 H, C and Ru; counted from free RuCpEt(CO)2's C bonded to 2 H, C and Ru; its sort is unchecked against measurements", "r²SCAN": -0.13, "HSE06": -0.14, "PBEsol": -0.19}, {"member": "hydroxylated monoclinic HfO₂(-111), with 2.3 terminal OH and 2.3 bridging OH per nm²", "note": "1s of C in RuCpEt(CO)2, bonded to 2 H, C and Ru; counted from free RuCpEt(CO)2's C bonded to 2 H, C and Ru; its sort is unchecked against measurements", "r²SCAN": -0.26, "HSE06": -0.24, "PBEsol": -0.34}], "agreement": {"margin": 0.1, "all methods": {"on_each_member's_sign": {"agree": 3, "disagree": 0}, "on_each_pair's_order": {"agree": 2, "disagree": 0, "too_close_to_tell": 1}}, "HSE06 against r²SCAN": {"on_each_member's_sign": {"agree": 3, "disagree": 0}, "on_each_pair's_order": {"agree": 2, "disagree": 0, "too_close_to_tell": 1}, "mean_difference": 0.00333, "mean_absolute_difference_as_percent_of_the_mean_size": 4.8, "mean_absolute_difference_in_changes_between_members_as_percent_of_their_mean_size": 6.0}, "PBEsol against r²SCAN": {"on_each_member's_sign": {"agree": 3, "disagree": 0}, "on_each_pair's_order": {"agree": 3, "disagree": 0}, "mean_difference": -0.0567, "mean_absolute_difference_as_percent_of_the_mean_size": 27.0, "mean_absolute_difference_in_changes_between_members_as_percent_of_their_mean_size": 10.0}}}, {"quantity": "shift from free RuCpEt(CO)2's C bonded to 3 H and C, in eV", "methods_and_checks": ["Plane-wave PAW DFT in VASP 6.6.1, as the difference of total energies with and without a core hole, corrected on a surface for the hole's periodic images. Each functional takes the same structure, which r²SCAN+rVV10 in our DFT code relaxed, mostly from a learned potential's proposal. Each element's binding energies are tied to one measured line, so the functionals' agreement on their size shows little, and it's their changes between members that test them. The runs have a frozen core, and on our test molecules r²SCAN's 2p shifts of Al, Si, P and S were on average 6 to 7% larger than all-electron PySCF's, by up to 0.6 eV, and some metals' were off by as large a share or more. A small shift whose initial- and final-state parts nearly cancel can be off by a larger one. A member with unlike atoms of an element gives the sort that its note names. Unless the quantity names an element, that atom can be of another element from one member to the next, as the one that binds comes first. Outside metals each face has its own zero, its vacuum level, so a change of binding energy between faces includes that of their potentials, and spectra wouldn't show it as it stands. Members can differ in their site and coverage, and their own records have the known errors."], "members": [{"member": "α-cristobalite SiO₂(101) with 4.9 single silanols per nm²", "note": "1s of C in RuCpEt(CO)2 (which has no bond to the surface), bonded to 3 H and C; counted from free RuCpEt(CO)2's C bonded to 3 H and C; its sort is unchecked against measurements", "r²SCAN": 0.22, "HSE06": 0.2, "PBEsol": 0.19}, {"member": "hydroxylated monoclinic ZrO₂(-111), with 4.5 bridging OH per nm²", "note": "1s of C in RuCpEt(CO)2, bonded to 3 H and C; counted from free RuCpEt(CO)2's C bonded to 3 H and C; its sort is unchecked against measurements", "r²SCAN": -0.29, "HSE06": -0.28, "PBEsol": -0.34}, {"member": "hydroxylated monoclinic HfO₂(-111), with 2.3 terminal OH and 2.3 bridging OH per nm²", "note": "1s of C in RuCpEt(CO)2, bonded to 3 H and C; counted from free RuCpEt(CO)2's C bonded to 3 H and C; its sort is unchecked against measurements", "r²SCAN": -0.42, "HSE06": -0.4, "PBEsol": -0.5}], "agreement": {"margin": 0.1, "all methods": {"on_each_member's_sign": {"agree": 3, "disagree": 0}, "on_each_pair's_order": {"agree": 3, "disagree": 0}}, "HSE06 against r²SCAN": {"on_each_member's_sign": {"agree": 3, "disagree": 0}, "on_each_pair's_order": {"agree": 3, "disagree": 0}, "mean_difference": 0.00333, "mean_absolute_difference_as_percent_of_the_mean_size": 5.4, "mean_absolute_difference_in_changes_between_members_as_percent_of_their_mean_size": 6.2}, "PBEsol against r²SCAN": {"on_each_member's_sign": {"agree": 3, "disagree": 0}, "on_each_pair's_order": {"agree": 3, "disagree": 0}, "mean_difference": -0.0533, "mean_absolute_difference_as_percent_of_the_mean_size": 17.2, "mean_absolute_difference_in_changes_between_members_as_percent_of_their_mean_size": 7.8}}}, {"quantity": "shift from the substrate's own line, of a surface atom that the species has changed, in eV", "methods_and_checks": ["Plane-wave PAW DFT in VASP 6.6.1, as the difference of total energies with and without a core hole, corrected on a surface for the hole's periodic images. Each functional takes the same structure, which r²SCAN+rVV10 in our DFT code relaxed, mostly from a learned potential's proposal. Each element's binding energies are tied to one measured line, so the functionals' agreement on their size shows little, and it's their changes between members that test them. The runs have a frozen core, and on our test molecules r²SCAN's 2p shifts of Al, Si, P and S were on average 6 to 7% larger than all-electron PySCF's, by up to 0.6 eV, and some metals' were off by as large a share or more. A small shift whose initial- and final-state parts nearly cancel can be off by a larger one. A member with unlike atoms of an element gives the sort that its note names. Unless the quantity names an element, that atom can be of another element from one member to the next, as the one that binds comes first. Outside metals each face has its own zero, its vacuum level, so a change of binding energy between faces includes that of their potentials, and spectra wouldn't show it as it stands. Members can differ in their site and coverage, and their own records have the known errors."], "members": [{"member": "hydroxylated monoclinic ZrO₂(-111), with 4.5 bridging OH per nm²", "note": "3d5/2 of surface Zr bonded to 7 O, and to O of the species; its sort is unchecked against measurements", "r²SCAN": 0.5, "HSE06": 0.55, "PBEsol": 0.47}, {"member": "hydroxylated monoclinic HfO₂(-111), with 2.3 terminal OH and 2.3 bridging OH per nm²", "note": "4f7/2 of surface Hf bonded to 6 O, and to O of the species; its sort is unchecked against measurements", "r²SCAN": 0.29, "HSE06": 0.34, "PBEsol": 0.27}], "agreement": {"margin": 0.1, "all methods": {"on_each_member's_sign": {"agree": 2, "disagree": 0}, "on_each_pair's_order": {"agree": 1, "disagree": 0}}, "HSE06 against r²SCAN": {"on_each_member's_sign": {"agree": 2, "disagree": 0}, "on_each_pair's_order": {"agree": 1, "disagree": 0}, "mean_difference": 0.05, "mean_absolute_difference_as_percent_of_the_mean_size": 12.7, "mean_absolute_difference_in_changes_between_members_as_percent_of_their_mean_size": 0.0}, "PBEsol against r²SCAN": {"on_each_member's_sign": {"agree": 2, "disagree": 0}, "on_each_pair's_order": {"agree": 1, "disagree": 0}, "mean_difference": -0.025, "mean_absolute_difference_as_percent_of_the_mean_size": 6.3, "mean_absolute_difference_in_changes_between_members_as_percent_of_their_mean_size": 4.8}}}]}